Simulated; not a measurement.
{"formula": "C14H10N4O3", "space_group": "P-1", "property": "refractive index and optical absorption", "method": {"name": "r²SCAN+rVV10 by independent particles, moved to HSE06's gap, without excitons, local fields, phonons or spin–orbit coupling", "program": "dft", "known_error": "In our tests on three crystals of molecules or rare-gas atoms the refractive index was 6 to 9% too high, partly because their relaxed cells are denser than the measured ones."}, "notes": ["Local fields, which are strong in a molecule or a molecular ion, would lower the index most along its bonds, and can halve the birefringence, though they hardly changed a carbonate's.", "The onsets rest on HSE06's gap, which is too narrow in such crystals, and leave out excitons, which lower a real edge and so take back much of that error, or reverse it. In our two tests, that gap lay 0.3 and 0.4 eV above the measured edge of absorption.", "Coordinates of k are in the reciprocal axes of the conventional cell."], "caution": "The crystal's structure or ground state is in some doubt; see the notes after the results.", "values": {"refractive_index_at_long_wavelengths": 2.07, "electronic_permittivity": 4.28, "refractive_index_at_589_nm": 2.44, "refractive_index_at_589_nm_by_polarisation": {"at 50° from b": 1.54, "at 42° from c": 2.39, "at 45° from a": 3.13}, "birefringence_at_long_wavelengths": 0.966, "birefringence_at_589_nm": 1.594, "abbe_number": null, "onset_of_direct_absorption_at_1_per_μm_eV": 2.36, "onset_above_band_gap_eV": 0.12, "onset_of_direct_absorption_at_10_per_μm_eV": 2.42, "direct_absorption_at_589_nm_per_μm": 0, "efficiency_of_an_ideal_solar_cell_0.5_μm_thick_by_direct_absorption_percent": 14.4}, "structure": {"cell": {"a": 5.696, "b": 9.453, "c": 12.039, "alpha": 111.35, "beta": 96.89, "gamma": 99.52}, "sites": [["C", "2i", 0.0385, 0.2196, 0.2158], ["C", "2i", 0.0819, 0.1908, 0.4238], ["C", "2i", 0.1318, 0.1738, 0.3053], ["C", "2i", 0.1425, 0.1854, 0.1127], ["C", "2i", 0.2419, 0.6508, 0.3447], ["C", "2i", 0.2419, 0.1104, 0.4719], ["C", "2i", 0.2464, 0.657, 0.2308], ["C", "2i", 0.3201, 0.0917, 0.2879], ["C", "2i", 0.3356, 0.1111, 0.0982], ["C", "2i", 0.3947, 0.5747, 0.3896], ["C", "2i", 0.4103, 0.5907, 0.1636], ["C", "2i", 0.4254, 0.061, 0.186], ["C", "2i", 0.433, 0.4831, 0.7916], ["C", "2i", 0.4434, 0.4916, 0.6791], ["H", "2i", 0.0275, 0.2212, 0.6258], ["H", "2i", 0.1077, 0.7197, 0.7759], ["H", "2i", 0.1241, 0.714, 0.1953], ["H", "2i", 0.3046, 0.5343, 0.8441], ["H", "2i", 0.3232, 0.5504, 0.6443], ["H", "2i", 0.3856, 0.5701, 0.4775], ["H", "2i", 0.4126, 0.0952, 0.0181], ["H", "2i", 0.4153, 0.5984, 0.0763], ["H", "2i", 0.4281, 1.0001, 0.8239], ["H", "2i", 0.5128, -0.0039, 0.3969], ["O", "2i", 0.1309, 0.7134, 0.975], ["O", "2i", 0.1451, 0.2021, 0.9264], ["O", "2i", 0.2544, 0.0946, 0.5703], ["N", "2i", 0.0471, 0.2281, 0.0155], ["N", "2i", 0.0718, 0.7334, 0.5213], ["N", "2i", 0.0845, 0.7269, 0.4119], ["N", "2i", 0.378, 0.0535, 0.3862]], "relaxed_in": "r²SCAN+rVV10", "starting_structure": "a measured one from the Crystallography Open Database"}, "ground_state": {"method": "r²SCAN+rVV10", "program": "dft", "energy_above_hull_meV_per_atom": 334, "magnetic_order": "none"}, "notes_on_the_results": {"notes": ["Every transition is moved up by 0.61 eV, which makes the least direct gap 2.36 eV, as in HSE06. The band gap in HSE06 is 2.24 eV, and without phonons nothing is absorbed between the two.", "The transition across r²SCAN+rVV10's least direct gap, at a point near k = (0.13, −0.13, 0.39), is weak: its Kane energy 2|p|²/m is 0.18 eV, as a mean over polarisations. The first transition at that point whose mean Kane energy is 1 eV or more lies 1.19 eV higher. But absorption is strong just above that gap, so the transition across the least direct gap doesn't describe the edge.", "Some polarisation reaches 1 per μm at 2.36 eV, and at 2.68 eV all of them do, a spread of 0.32 eV. The first polarisation lies at 39° from a and the last at 42° from b, 80° apart.", "Up to 9 eV, the mean ε₂, smoothed by 0.1 eV, has 8 peaks, of which the lowest in energy and the most prominent are 6.2 at 2.8 eV, 4.9 at 3.5 eV, 3.8 at 5.4 eV and 3.4 at 6.0 eV.", "The mean index rises by 0.1772 from 656 to 486 nm, for an Abbe number of 8.2, which doesn't count, since the crystal absorbs at or near those wavelengths.", "Sunlight (AM1.5G) offers 10.0 mA/cm² above the band gap of 2.24 eV, of which a film 500 nm thick on a mirror, with no reflection at its front, absorbs 8.1 by direct transitions. With only the radiative loss of a perfect absorber with that gap, a film's efficiency would be 14.4%.", "The remaining notes are on the crystal's structure and ground state.", "Its volume ends 5% smaller than in the measured structure from which it began. The calculation leaves out thermal and zero-point expansion.", "In our tests on crystals of molecules, so narrow a gap in r²SCAN+rVV10 was typically 25 to 40% narrower than HSE06's, which may itself be too narrow."]}, "run_times": {"this_property": ["HSE06 single point with band energies (62 atoms, 24 k-points, bands at 5 k-points): 66 s on 32 vCPUs (Intel Xeon).", "r²SCAN+rVV10 single point with independent-particle optics (62 atoms, 36 k-points, 18-point k-mesh for the optics, 249 bands, k·p interpolation between the k-points): 87 s on 16 vCPUs (Intel Xeon).", "r²SCAN+rVV10 single point with independent-particle optics (62 atoms, 36 k-points, 1 k-point for the optics, 80 empty bands): 42 s on 16 vCPUs (Intel Xeon).", "Together these used 70 vCPU-minutes."]}}